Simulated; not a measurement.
{"formula": "MnCu4Zn15", "space_group": "P4/mmm", "property": "Bader charges", "method": {"name": "r²SCAN, with Bader's analysis of the density", "program": "our DFT code", "known_error": "In our tests on over 100 crystals, our DFT code's and VASP's mean charges of an element differed by 0.01 e in the median, and by about 0.3 e at most, in perchlorates, where our DFT code's match a calculation with all the electrons."}, "notes": ["Sites are numbered by element in the order of the structure's list, and are given only where an element's atoms differ by 0.05 e or more.", "A Bader charge is not an oxidation state: in a salt it's usually smaller, and in an alloy it also counts how the atoms share the space.", "Our own script averages the atoms' charges, and gives any maximum of the density on a bond between two like atoms of a non-metal or metalloid to those atoms.", "Electrons between the atoms, as in an electride, count as an atom's unless the density has a maximum there.", "The remaining notes are on the crystal's structure and ground state.", "r²SCAN can give a metal moments that are too large, or that the real one lacks, and can choose the wrong order."], "structure": {"cell": {"a": 3.776, "c": 18.597}, "sites": [["Mn", "1a", 0, 0, 0], ["Cu", "2g", 0, 0, 0.2013], ["Cu", "2g", 0, 0, 0.402], ["Zn", "1c", 0.5, 0.5, 0], ["Zn", "2e", 0, 0.5, 0.5], ["Zn", "2h", 0.5, 0.5, 0.2033], ["Zn", "2h", 0.5, 0.5, 0.4002], ["Zn", "4i", 0, 0.5, 0.1034], ["Zn", "4i", 0, 0.5, 0.3016]], "relaxed_in": "r²SCAN", "starting_structure": "a calculated one from the Alexandria database"}, "values": {"mean_charges_e": {"Mn": 0.43, "Cu": -0.19, "Zn": 0.02}, "charges_of_unlike_sites_e": {"Zn1": -0.12, "Zn2": 0.07, "Zn3": 0.04, "Zn4": 0.06, "Zn5": -0.03, "Zn6": 0.06}, "mean_basin_volumes_Å3": {"Mn": 12.7, "Cu": 13.3, "Zn": 13.3}}, "ground_state": {"method": "r²SCAN", "program": "our DFT code", "energy_above_hull_meV_per_atom": 33, "magnetic_order": "ferromagnetic"}, "run_times": {"this_property": ["Our DFT code, r²SCAN single point with Bader charges (20 atoms, 800 k-points, spin-polarised): 2.6 min on 16 vCPUs (Intel Xeon)."]}}